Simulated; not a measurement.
{"formula": "CsPO2N2H4", "space_group": "P4_32_12", "property": "electronic permittivity and Born charges", "method": {"name": "HSE06 perturbation theory, with the ions held, on the structure from r²SCAN", "program": "dft", "known_error": "In our tests of HSE06 on 19 crystals without moments, the electronic permittivity was typically 2% from the measured one, and at worst 35% too low, but no tested crystal was molecular or hydrogen-bonded."}, "notes": ["The indices and the reflectance, at normal incidence, hold well below the gap and above the vibrations, and the polarisability is by Clausius and Mossotti's relation. A single permittivity is a mean over directions, and the single index and the reflectance follow from the mean electronic permittivity. The principal indices are listed lowest first, and the birefringence is their spread.", "Tensors have x along a and y in the plane of a and b, and a Born tensor is that of the atom at its site's listed position, with a row for each direction of the field. An element's sites are numbered in the structure's order.", "The structure's stability wasn't tested in HSE06.", "The remaining notes are on the crystal's structure and ground state.", "The gap in r²SCAN is typically 20 to 30% too narrow, by our tests."], "structure": {"cell": {"a": 5.603, "c": 15.452}, "sites": [["Cs", "4a", 0.1421, 0.1421, 0], ["P", "4a", 0.6015, 0.6015, 0], ["O", "8b", 0.1354, 0.1458, 0.7931], ["N", "8b", 0.1344, 0.691, 0.1717], ["H", "8b", 0.0173, 0.3726, 0.441], ["H", "8b", 0.2139, 0.2177, 0.6136]], "relaxed_in": "r²SCAN", "starting_structure": "a calculated one from the Materials Project"}, "values": {"electronic_permittivity": 2.51, "refractive_index": 1.58, "principal_refractive_indices": [1.577, 1.588, 1.588], "birefringence": 0.011, "reflectance_below_the_gap": 0.051, "electronic_polarisability_Å3_per_formula_unit": 9.69, "electronic_permittivity_tensor": [[2.52, 0, 0], [0, 2.52, 0], [0, 0, 2.49]], "born_charges_e": [{"site": "Cs", "mean": 1.35, "tensor": [[1.35, -0.02, 0.01], [-0.02, 1.35, -0.01], [0.01, -0.01, 1.34]]}, {"site": "P", "mean": 2.99, "tensor": [[2.94, -0.09, 0.01], [-0.09, 2.94, -0.01], [-0.04, 0.04, 3.09]]}, {"site": "O", "mean": -1.58, "tensor": [[-2.05, -0.17, -0.4], [-0.1, -1.3, -0.03], [-0.3, -0.06, -1.39]]}, {"site": "N", "mean": -1.32, "tensor": [[-1.22, 0.04, -0.04], [0.01, -1.24, -0.37], [-0.07, -0.35, -1.5]]}, {"site": "H1", "mean": 0.36, "tensor": [[0.52, -0.09, -0.04], [-0.02, 0.34, -0.06], [-0.01, -0.07, 0.22]]}, {"site": "H2", "mean": 0.38, "tensor": [[0.51, -0.07, -0.16], [0.01, 0.17, 0.03], [-0.18, 0.12, 0.46]]}]}, "ground_state": {"method": "r²SCAN", "program": "dft", "energy_above_hull_meV_per_atom": 0, "magnetic_order": "none"}, "run_times": {"this_property": ["HSE06 single point (40 atoms, 9 k-points): 24 s on 16 vCPUs (Intel Xeon).", "HSE06 DFPT permittivity and Born charges with their ground state (40 atoms, 9 k-points, further k-points of its own for the field's response): 58 s on 32 vCPUs (Intel Xeon).", "Together these used 37 vCPU-minutes."]}}